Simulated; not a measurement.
{"series": "Core levels of the products of the adsorption of chlorinating gases on bare NiSi(010), in the setting Pnma, whose b is the shortest axis", "what_changes": "the gas", "about": "These values are gathered from the members' own records, and the series may have further members that aren't given here. A pair of members is compared in the methods that have both. The methods disagree on it if two put it in opposite orders, each by more than any stated margin, and it's otherwise too close to tell if one is within that margin. Signs are counted likewise. A percentage is null where the mean size is within the margin. Agreement between methods doesn't show that they're right.", "quantities": [{"quantity": "Cl 2p3/2 binding energy from the Fermi level, in eV", "methods_and_checks": ["Plane-wave PAW DFT in VASP 6.6.1, as the difference of total energies with and without a core hole, corrected on a surface for the hole's periodic images. Each functional takes the same structure, which r²SCAN+rVV10 in our DFT code relaxed, mostly from a learned potential's proposal. Each element's binding energies are tied to one measured line, so the functionals' agreement on their size shows little, and it's their changes between members that test them. The runs have a frozen core, and on our test molecules r²SCAN's 2p shifts of Al, Si, P and S were on average 6 to 7% larger than all-electron PySCF's, by up to 0.6 eV, and some metals' were off by as large a share or more. A small shift whose initial- and final-state parts nearly cancel can be off by a larger one. A member with unlike atoms of an element gives the sort that its note names. Unless the quantity names an element, that atom can be of another element from one member to the next, as the one that binds comes first. Outside metals each face has its own zero, its vacuum level, so a change of binding energy between faces includes that of their potentials, and spectra wouldn't show it as it stands. Members can differ in their site and coverage, and their own records have the known errors."], "members": [{"member": "HCl", "note": "2p3/2 of Cl, bonded to Si of the surface; its sort is unchecked against measurements", "r²SCAN": 198.63, "RPBE": 198.64, "PBEsol": 198.65}, {"member": "Cl2", "note": "2p3/2 of Cl, bonded to Si of the surface; its sort is unchecked against measurements", "r²SCAN": 198.61, "RPBE": 198.63, "PBEsol": 198.63}, {"member": "BCl3", "note": "2p3/2 of Cl, bonded to Si of the surface; its sort is unchecked against measurements", "r²SCAN": 198.45, "RPBE": 198.47, "PBEsol": 198.49}, {"member": "SOCl2", "note": "2p3/2 of Cl, bonded to Si of the surface; its sort is unchecked against measurements", "r²SCAN": 198.43, "RPBE": 198.44, "PBEsol": 198.46}], "agreement": {"margin": 0.1, "all methods": {"on_each_member's_sign": {"agree": 4, "disagree": 0}, "on_each_pair's_order": {"agree": 4, "disagree": 0, "too_close_to_tell": 2}}, "RPBE against r²SCAN": {"on_each_member's_sign": {"agree": 4, "disagree": 0}, "on_each_pair's_order": {"agree": 4, "disagree": 0, "too_close_to_tell": 2}, "mean_difference": 0.015, "mean_absolute_difference_as_percent_of_the_mean_size": 0.0, "mean_absolute_difference_in_changes_between_members_as_percent_of_their_mean_size": 5.3}, "PBEsol against r²SCAN": {"on_each_member's_sign": {"agree": 4, "disagree": 0}, "on_each_pair's_order": {"agree": 4, "disagree": 0, "too_close_to_tell": 2}, "mean_difference": 0.0275, "mean_absolute_difference_as_percent_of_the_mean_size": 0.0, "mean_absolute_difference_in_changes_between_members_as_percent_of_their_mean_size": 9.2}}}, {"quantity": "shift of the named atom's line from the free molecule's, in eV", "methods_and_checks": ["Plane-wave PAW DFT in VASP 6.6.1, as the difference of total energies with and without a core hole, corrected on a surface for the hole's periodic images. Each functional takes the same structure, which r²SCAN+rVV10 in our DFT code relaxed, mostly from a learned potential's proposal. Each element's binding energies are tied to one measured line, so the functionals' agreement on their size shows little, and it's their changes between members that test them. The runs have a frozen core, and on our test molecules r²SCAN's 2p shifts of Al, Si, P and S were on average 6 to 7% larger than all-electron PySCF's, by up to 0.6 eV, and some metals' were off by as large a share or more. A small shift whose initial- and final-state parts nearly cancel can be off by a larger one. A member with unlike atoms of an element gives the sort that its note names. Unless the quantity names an element, that atom can be of another element from one member to the next, as the one that binds comes first. Outside metals each face has its own zero, its vacuum level, so a change of binding energy between faces includes that of their potentials, and spectra wouldn't show it as it stands. Members can differ in their site and coverage, and their own records have the known errors."], "members": [{"member": "HCl", "note": "2p3/2 of Cl, bonded to Si of the surface; counted from free HCl's Cl bonded to H; its sort is unchecked against measurements", "r²SCAN": -4.04, "RPBE": -4.21, "PBEsol": -4.01}, {"member": "Cl2", "note": "2p3/2 of Cl, bonded to Si of the surface; counted from free Cl2's Cl bonded to Cl; its sort is unchecked against measurements", "r²SCAN": -4.59, "RPBE": -4.67, "PBEsol": -4.55}, {"member": "BCl3", "note": "1s of B in BCl2, bonded to 2 Cl, and to 2 Si of the surface; counted from free BCl3's B bonded to 3 Cl; its sort is unchecked against measurements", "r²SCAN": -5.82, "RPBE": -5.62, "PBEsol": -5.43}, {"member": "SOCl2", "note": "2p3/2 of Cl, bonded to Si of the surface; counted from free SOCl2's Cl bonded to S; its sort is unchecked against measurements", "r²SCAN": -3.28, "RPBE": -3.34, "PBEsol": -3.23}], "agreement": {"margin": 0.1, "all methods": {"on_each_member's_sign": {"agree": 4, "disagree": 0}, "on_each_pair's_order": {"agree": 6, "disagree": 0}}, "RPBE against r²SCAN": {"on_each_member's_sign": {"agree": 4, "disagree": 0}, "on_each_pair's_order": {"agree": 6, "disagree": 0}, "mean_difference": -0.0275, "mean_absolute_difference_as_percent_of_the_mean_size": 2.9, "mean_absolute_difference_in_changes_between_members_as_percent_of_their_mean_size": 13.8}, "PBEsol against r²SCAN": {"on_each_member's_sign": {"agree": 4, "disagree": 0}, "on_each_pair's_order": {"agree": 6, "disagree": 0}, "mean_difference": 0.128, "mean_absolute_difference_as_percent_of_the_mean_size": 2.9, "mean_absolute_difference_in_changes_between_members_as_percent_of_their_mean_size": 13.3}}}, {"quantity": "shift from the substrate's own line, of a surface atom that the species has changed, in eV", "methods_and_checks": ["Plane-wave PAW DFT in VASP 6.6.1, as the difference of total energies with and without a core hole, corrected on a surface for the hole's periodic images. Each functional takes the same structure, which r²SCAN+rVV10 in our DFT code relaxed, mostly from a learned potential's proposal. Each element's binding energies are tied to one measured line, so the functionals' agreement on their size shows little, and it's their changes between members that test them. The runs have a frozen core, and on our test molecules r²SCAN's 2p shifts of Al, Si, P and S were on average 6 to 7% larger than all-electron PySCF's, by up to 0.6 eV, and some metals' were off by as large a share or more. A small shift whose initial- and final-state parts nearly cancel can be off by a larger one. A member with unlike atoms of an element gives the sort that its note names. Unless the quantity names an element, that atom can be of another element from one member to the next, as the one that binds comes first. Outside metals each face has its own zero, its vacuum level, so a change of binding energy between faces includes that of their potentials, and spectra wouldn't show it as it stands. Members can differ in their site and coverage, and their own records have the known errors."], "members": [{"member": "HCl", "note": "2p3/2 of surface Si bonded to 4 Ni and Si, and to Cl of the species; its sort is unchecked against measurements", "r²SCAN": 0.27, "RPBE": 0.22, "PBEsol": 0.23}, {"member": "Cl2", "note": "2p3/2 of surface Si bonded to 4 Ni and Si, and to Cl of the species; its sort is unchecked against measurements", "r²SCAN": 0.27, "RPBE": 0.22, "PBEsol": 0.23}, {"member": "BCl3", "note": "2p3/2 of surface Ni bonded to 4 Si, and to Cl of the species; its sort is unchecked against measurements", "r²SCAN": -0.98, "RPBE": -0.96, "PBEsol": -0.94}, {"member": "SOCl2", "note": "2p3/2 of surface Ni bonded to 4 Si, and to S of the species; its sort is unchecked against measurements", "r²SCAN": -0.74, "RPBE": -0.72, "PBEsol": -0.71}], "agreement": {"margin": 0.1, "all methods": {"on_each_member's_sign": {"agree": 4, "disagree": 0}, "on_each_pair's_order": {"agree": 5, "disagree": 0, "too_close_to_tell": 1}}, "RPBE against r²SCAN": {"on_each_member's_sign": {"agree": 4, "disagree": 0}, "on_each_pair's_order": {"agree": 5, "disagree": 0, "too_close_to_tell": 1}, "mean_difference": -0.015, "mean_absolute_difference_as_percent_of_the_mean_size": 6.2, "mean_absolute_difference_in_changes_between_members_as_percent_of_their_mean_size": 5.9}, "PBEsol against r²SCAN": {"on_each_member's_sign": {"agree": 4, "disagree": 0}, "on_each_pair's_order": {"agree": 5, "disagree": 0, "too_close_to_tell": 1}, "mean_difference": -0.0025, "mean_absolute_difference_as_percent_of_the_mean_size": 6.6, "mean_absolute_difference_in_changes_between_members_as_percent_of_their_mean_size": 6.5}}}]}